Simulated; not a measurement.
{"material": "amorphous SiO₂/largely crystalline HfO₂ with an oxide layer of 75% Lu and 25% Dy", "family": "dipole layers between amorphous silica and largely crystalline hafnia", "design": {"dopant": "Dy", "codopant": "Lu", "share": 75}, "added_cations_1e14_per_cm2": {"Dy": 1.81, "Lu": 5.44}, "method": "Learned potentials made this structure. NEP89 quenched the two films, and PET-MAD relaxed them, and then, with every mass set to 25 u, melted the middle of the stack at 5000 K, held it at 3200 K for 4.5 ps, cooled it to 1400 K in 9 ps and then to 100 K, and relaxed it. r²SCAN in our DFT code at 500 eV (PAW, Γ point, dipole correction) then relaxed it for up to 12 steps, towards 0.12 eV/Å. Atoms tagged 0 stayed where the potentials put them, and those tagged 2 moved as one body. The undoped stacks' and crystalline oxides' values were calculated beforehand in our DFT code, with the same PAW files. A threshold shift is the vacuum step of a blank, which is the same stack with a layer of HfO₂, less this stack's. The learned potential is poor for open 4f shells, so it melted Y in place of Dy, and only the DFT relaxation tells the two apart. There Dy is trivalent, with its 4f electrons held in the core, so their levels are left out of the gap.", "check_against_measurements": "This method missed its check: for six elements, differences between mean shifts were 0.32 V off, where 0.25 was allowed and predicting no change gives 0.44. That supports a large change's direction, and not its size. The other quantities are unchecked. Measured with Dy alone, in other stacks: about −0.25 V from a 1 nm cap, of which an unknown share reached the interface (Van Elshocht et al., Journal of Vacuum Science and Technology B 27, 209, 2009). No measured shift was compared for Lu.", "limits": "There is no silicon channel, gate metal or fixed charge, and the layer was put at the interface by hand. The potentials have no explicit long-range electrostatics. PET-MAD's energies favour large dipoles more than r²SCAN's do, so it probably exaggerates differences between layers. The slab's free faces can set its gap. The melt's height is fixed by an assumed volume for each oxide, which the added thickness mostly repeats.", "note": "This is one small glass. Its step scatters from glass to glass by 0.6 to 1.2 V, depending on the layer, so only the mean of many is a prediction. A state's shares are as our DFT code divides it among the atoms, and another division would give other shares.", "caution": "Some of these results are doubtful; see the notes after them.", "zero_of_the_shifts": "The blank only adds HfO₂ to HfO₂, which should shift nothing, yet its vacuum step lies 0.26 ± 0.05 V from that of the stack with no layer, for an unknown cause. So the zero of these shifts is unsure by about that much, and those from the blank were mostly more negative than the measured ones.", "threshold_shift_of_all_cells_V": {"mean": -0.384, "standard_error": 0.072, "cells": 127, "mean_from_the_stack_with_no_layer": -0.117}, "r2SCAN": {"vacuum_step_hafnia_less_silica_eV": -0.382, "slab_gap_eV": 3.93, "highest_filled_state_shares": {"O": 0.96, "Si": 0.0, "Hf": 0.04, "Lu": 0.0, "Dy": 0.0}, "lowest_empty_state_shares": {"O": 0.5, "Si": 0.01, "Hf": 0.46, "Lu": 0.01, "Dy": 0.01}, "threshold_shift_V": -0.914, "largest_force_left_eV_per_angstrom": 0.234, "dopants": {"Dy": {"effective_coordination_number": 6.1, "oxygen_bond_angstrom": 2.276, "share_of_its_oxygens_on_Si": 0.15, "share_of_its_oxygens_on_Hf": 0.77}, "Lu": {"effective_coordination_number": 5.44, "oxygen_bond_angstrom": 2.208, "share_of_its_oxygens_on_Si": 0.61, "share_of_its_oxygens_on_Hf": 0.35}}, "Si_O_Si_bridges": 41, "oxygens_on_one_Si": 14, "O_O_bonds": 0}, "structure_from_the_learned_potentials": {"cell_angstrom": [10.5, 10.5, 29.0], "elements": "O O Si O O O O Si O O O Si O O O Si O Si Si O O O O O O O Si O Si Si O O O Si O O Si O Si O Si O O O O Si O O Si O Si O O O O Si O O Si O O Si Si O O Si Si O Si Si O O O O Hf O O O O O O O O O Hf Hf O Hf Hf O O Hf O Hf O O O Hf O Hf Hf O O O O O O Hf Hf O O O Hf Hf O O Hf O Hf O O Hf O O O Hf O O O O Hf Hf O Hf O O O Hf O O O O Hf Hf O Lu O Lu O Lu O Lu O O O O O O O Dy Lu O Dy Lu", "tags": "10001001100001100100101100100110101011111001100111110011100001001111001122121112221222121112211211212121222122111212121122221221111222112111212111111111111111111111", "positions_angstrom": [[6.445, 8.497, 9.917], [10.329, 9.98, 5.442], [3.38, 1.358, 6.145], [6.757, 5.049, 8.339], [0.698, 9.634, 10.002], [6.169, 8.656, 5.641], [4.841, 9.188, 7.824], [1.503, 2.407, 11.085], [7.72, 4.463, 17.723], [3.032, 5.545, 5.216], [8.821, 7.913, 5.518], [7.364, 7.682, 6.185], [7.902, 3.769, 6.37], [8.838, 7.238, 10.2], [2.556, 2.464, 9.916], [0.332, 0.782, 6.26], [10.494, 8.426, 7.55], [4.003, 2.15, 9.211], [10.331, 9.633, 8.639], [9.469, 2.91, 8.366], [8.946, 4.697, 10.477], [4.723, 3.605, 8.966], [4.738, 6.597, 8.701], [4.851, 1.208, 10.195], [10.488, 4.592, 6.662], [1.016, 7.548, 5.251], [9.972, 3.771, 9.638], [3.54, 8.05, 5.879], [9.413, 3.357, 6.805], [4.73, 5.678, 12.259], [1.88, 3.51, 12.238], [0.295, 0.471, 7.864], [4.793, 2.147, 14.288], [10.304, 8.426, 5.92], [3.057, 5.822, 12.363], [1.853, 0.997, 5.824], [0.791, 9.934, 11.591], [5.348, 5.372, 10.798], [5.168, 3.702, 14.533], [6.516, 3.853, 15.501], [1.562, 5.123, 12.538], [9.912, 2.078, 5.938], [6.963, 6.157, 5.881], [3.955, 4.516, 15.21], [0.756, 4.667, 9.126], [3.625, 4.202, 5.983], [1.872, 6.428, 7.382], [10.487, 2.627, 10.656], [7.935, 8.236, 9.279], [4.064, 8.72, 10.374], [5.345, 5.112, 9.197], [9.819, 10.116, 12.254], [3.558, 1.579, 7.752], [3.666, 2.724, 5.293], [6.773, 6.395, 15.964], [4.921, 8.189, 9.145], [2.684, 10.392, 15.322], [4.324, 0.111, 5.678], [2.386, 6.914, 5.898], [5.187, 4.408, 6.35], [7.48, 7.823, 7.784], [8.709, 9.965, 13.444], [4.714, 9.126, 6.222], [2.556, 3.998, 7.206], [1.754, 8.948, 12.311], [9.268, 6.084, 11.318], [7.592, 4.961, 16.149], [0.992, 5.17, 14.033], [6.7, 4.818, 6.727], [1.29, 4.928, 7.618], [7.216, 9.692, 12.767], [8.775, 9.614, 9.126], [6.405, 5.63, 23.719], [1.154, 8.384, 21.958], [4.206, 5.875, 16.615], [1.146, 5.656, 21.767], [2.0, 2.414, 15.314], [1.455, 7.784, 14.672], [8.211, 9.345, 17.372], [4.658, 8.385, 21.947], [4.657, 0.41, 21.762], [6.405, 0.379, 23.714], [4.301, 10.151, 13.257], [2.902, 5.631, 23.713], [9.907, 9.503, 22.256], [8.153, 1.666, 23.352], [0.277, 10.058, 17.301], [8.153, 6.915, 23.349], [10.137, 2.684, 18.745], [2.843, 4.822, 20.042], [10.301, 7.241, 16.759], [4.654, 1.668, 23.345], [4.653, 3.134, 21.956], [4.412, 0.349, 19.139], [5.383, 4.464, 13.115], [9.904, 8.068, 23.784], [8.553, 6.401, 12.722], [1.276, 5.875, 19.223], [6.402, 8.071, 23.771], [6.473, 8.193, 17.406], [4.654, 6.92, 23.34], [5.722, 1.806, 19.506], [6.402, 2.82, 23.78], [4.9, 4.233, 17.924], [1.15, 3.131, 21.956], [9.902, 5.626, 23.719], [8.16, 8.38, 21.958], [8.757, 0.637, 16.605], [9.9, 4.25, 22.249], [9.901, 2.818, 23.776], [5.656, 9.518, 18.586], [8.373, 1.866, 18.307], [9.623, 8.202, 18.385], [2.901, 4.252, 22.249], [6.831, 1.253, 16.402], [2.908, 8.07, 23.77], [1.799, 1.018, 16.798], [9.908, 0.378, 23.728], [8.232, 5.448, 19.601], [5.038, 6.846, 18.33], [2.902, 2.82, 23.776], [2.907, 9.503, 22.245], [8.16, 0.404, 21.771], [4.656, 5.655, 21.763], [1.261, 1.529, 18.938], [1.153, 1.667, 23.348], [2.909, 0.379, 23.713], [4.372, 1.436, 17.31], [9.047, 4.967, 15.463], [6.462, 4.575, 20.137], [4.72, 5.342, 19.591], [6.404, 4.252, 22.25], [8.151, 3.127, 21.956], [1.151, 6.917, 23.348], [9.914, 9.501, 20.008], [6.215, 8.994, 15.556], [8.152, 5.655, 21.767], [1.273, 10.043, 19.52], [3.068, 9.728, 20.256], [3.933, 7.593, 15.711], [1.15, 0.408, 21.767], [10.364, 2.089, 16.702], [6.411, 9.503, 22.245], [6.253, 2.596, 17.861], [9.919, 6.554, 19.651], [6.924, 7.748, 13.934], [8.899, 8.572, 14.286], [5.116, 0.313, 15.528], [7.774, 7.182, 18.633], [2.853, 1.288, 13.712], [1.554, 0.966, 11.874], [5.373, 10.062, 11.395], [1.312, 7.962, 18.887], [2.446, 6.025, 17.455], [9.642, 4.045, 20.123], [8.863, 0.613, 14.575], [5.148, 7.124, 12.868], [0.542, 4.356, 18.013], [2.757, 10.102, 17.93], [0.644, 4.029, 15.849], [10.112, 6.895, 14.619], [0.422, 5.888, 11.632], [1.945, 8.249, 16.693], [3.202, 8.216, 13.591]]}, "structure_after_r2SCAN": {"cell_angstrom": [10.5, 10.5, 29.0], "elements": "O O Si O O O O Si O O O Si O O O Si O Si Si O O O O O O O Si O Si Si O O O Si O O Si O Si O Si O O O O Si O O Si O Si O O O O Si O O Si O O Si Si O O Si Si O Si Si O O O O Hf O O O O O O O O O Hf Hf O Hf Hf O O Hf O Hf O O O Hf O Hf Hf O O O O O O Hf Hf O O O Hf Hf O O Hf O Hf O O Hf O O O Hf O O O O Hf Hf O Hf O O O Hf O O O O Hf Hf O Lu O Lu O Lu O Lu O O O O O O O Dy Lu O Dy Lu", "tags": "10001001100001100100101100100110101011111001100111110011100001001111001122121112221222121112211211212121222122111212121122221221111222112111212111111111111111111111", "positions_angstrom": [[6.437, 8.489, 9.884], [10.329, 9.98, 5.442], [3.38, 1.358, 6.145], [6.757, 5.049, 8.339], [0.728, 9.548, 9.986], [6.169, 8.656, 5.641], [4.841, 9.188, 7.824], [1.455, 2.485, 10.971], [7.676, 4.121, 17.442], [3.032, 5.545, 5.216], [8.821, 7.913, 5.518], [7.364, 7.682, 6.185], [7.902, 3.769, 6.37], [8.849, 7.296, 10.189], [2.458, 2.472, 9.758], [0.332, 0.782, 6.26], [10.494, 8.426, 7.55], [3.962, 2.165, 9.208], [10.331, 9.633, 8.639], [9.469, 2.91, 8.366], [8.872, 4.761, 10.366], [4.723, 3.605, 8.966], [4.728, 6.593, 8.617], [4.756, 1.214, 10.228], [10.488, 4.592, 6.662], [1.016, 7.548, 5.251], [9.93, 3.822, 9.607], [3.54, 8.05, 5.879], [9.413, 3.357, 6.805], [4.666, 5.557, 12.184], [1.948, 3.61, 12.001], [0.295, 0.471, 7.864], [4.751, 1.831, 14.056], [10.304, 8.426, 5.92], [3.006, 5.875, 12.291], [1.853, 0.997, 5.824], [0.794, 9.988, 11.542], [5.329, 5.413, 10.728], [5.042, 3.392, 14.299], [6.418, 3.629, 15.202], [1.531, 5.122, 12.455], [9.912, 2.078, 5.938], [6.963, 6.157, 5.881], [3.802, 4.124, 15.018], [0.736, 4.7, 9.119], [3.625, 4.202, 5.983], [1.872, 6.428, 7.382], [10.408, 2.718, 10.666], [7.934, 8.264, 9.265], [4.068, 8.672, 10.371], [5.329, 5.116, 9.152], [9.816, 10.026, 12.174], [3.558, 1.579, 7.752], [3.666, 2.724, 5.293], [6.936, 6.143, 15.715], [4.906, 8.164, 9.124], [2.721, 9.916, 15.144], [4.324, 0.111, 5.678], [2.386, 6.914, 5.898], [5.187, 4.408, 6.35], [7.48, 7.823, 7.784], [8.727, 9.814, 13.376], [4.714, 9.126, 6.222], [2.556, 3.998, 7.206], [1.905, 9.317, 12.424], [9.225, 6.091, 11.257], [7.58, 4.628, 15.862], [0.948, 4.931, 13.922], [6.7, 4.818, 6.727], [1.29, 4.928, 7.618], [7.252, 9.576, 12.68], [8.767, 9.65, 9.103], [6.385, 5.131, 23.455], [1.135, 7.885, 21.694], [4.108, 5.478, 16.415], [1.127, 5.157, 21.503], [1.941, 1.939, 15.03], [1.353, 7.505, 14.378], [8.174, 8.972, 17.225], [4.639, 7.887, 21.682], [4.638, -0.088, 21.497], [6.386, -0.119, 23.45], [4.469, 9.864, 13.208], [2.883, 5.132, 23.448], [9.888, 9.005, 21.992], [8.134, 1.168, 23.087], [0.244, 9.647, 17.22], [8.134, 6.416, 23.084], [10.287, 2.244, 18.573], [2.84, 4.36, 19.777], [10.266, 6.85, 16.563], [4.635, 1.169, 23.081], [4.634, 2.635, 21.692], [4.328, -0.067, 18.939], [5.169, 4.195, 12.887], [9.885, 7.569, 23.519], [8.456, 6.282, 12.644], [1.252, 5.45, 19.029], [6.383, 7.572, 23.506], [6.445, 7.824, 17.277], [4.635, 6.422, 23.076], [5.638, 1.407, 19.271], [6.383, 2.322, 23.516], [4.87, 3.826, 17.67], [1.131, 2.632, 21.691], [9.882, 5.128, 23.455], [8.141, 7.882, 21.694], [8.773, 0.279, 16.531], [9.88, 3.751, 21.984], [9.882, 2.32, 23.512], [5.628, 9.136, 18.459], [8.442, 1.538, 18.183], [9.58, 7.788, 18.2], [2.882, 3.753, 21.984], [6.797, 0.961, 16.347], [2.888, 7.571, 23.505], [1.968, 0.634, 16.624], [9.888, -0.121, 23.463], [8.224, 5.008, 19.356], [5.019, 6.422, 18.095], [2.882, 2.321, 23.511], [2.888, 9.004, 21.98], [8.141, -0.094, 21.506], [4.636, 5.156, 21.499], [1.428, 1.097, 18.767], [1.133, 1.168, 23.083], [2.89, -0.12, 23.448], [4.094, 1.04, 17.093], [9.044, 4.522, 15.208], [6.446, 4.058, 19.84], [4.706, 4.903, 19.35], [6.385, 3.753, 21.986], [8.132, 2.628, 21.692], [1.132, 6.418, 23.083], [9.894, 9.051, 19.805], [6.13, 8.706, 15.477], [8.132, 5.156, 21.502], [1.256, 9.577, 19.277], [3.053, 9.23, 20.008], [3.847, 7.178, 15.499], [1.13, -0.09, 21.502], [10.43, 1.661, 16.581], [6.392, 9.004, 21.981], [6.351, 2.317, 17.774], [9.894, 6.099, 19.41], [6.926, 7.582, 13.848], [8.931, 8.417, 14.188], [5.11, 0.05, 15.363], [7.728, 6.78, 18.494], [2.797, 0.78, 13.476], [1.438, 1.052, 11.721], [5.442, 10.025, 11.354], [1.278, 7.505, 18.686], [2.38, 5.637, 17.239], [9.655, 3.617, 19.873], [8.848, 0.458, 14.51], [5.168, 6.925, 12.858], [0.584, 3.918, 17.788], [2.751, 9.56, 17.704], [0.616, 3.589, 15.613], [10.02, 6.593, 14.478], [0.366, 5.934, 11.608], [1.874, 7.852, 16.476], [3.209, 8.011, 13.523]]}, "notes_on_the_results": {"known_limit": "Where our DFT code holds a lanthanide's 4f shell in the core, it uses pslibrary's PAW files with an added f projector. That projector was set by agreement with VASP, so a repeat in VASP isn't wholly independent. "}, "run_times": ["melt and quench of 2 cells with the learned potential PET-MAD, 64 runs (164 atoms): 2,667 to 5,602 s each on 4 vCPUs (AMD EPYC, Intel Xeon).", "r²SCAN relaxation in our DFT code, 127 runs (164 atoms): 112 to 2,844 s each on 16 vCPUs (AMD EPYC, Intel Xeon).", "HSE06 single point in our DFT code, 4 runs (164 atoms): 563 to 2,771 s each on 16 vCPUs (AMD EPYC, Intel Xeon)."]}